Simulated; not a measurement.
{"material": "Pd13Tl9", "space_group": "P-3m1 (164)", "method": "Plane-wave PAW DFT in our DFT code, on a perfect, fully ordered crystal, which may really be disordered, or stable only at another pressure or temperature. The main method, r²SCAN, relaxed it at 0 K within its space group, and searched its primitive cell for a lower electronic or magnetic state. Its Fermi surface is in r²SCAN, PBEsol, LAK (the meta-GGA of Lebeda, Aschebrock and Kümmel), HSE06 and r²SCAN with spin–orbit coupling, all from that structure and any moments, with no further search. Spin–orbit coupling is left out unless it's named. The interpolated bands were cut into sheets at a row of energies, for a thermal mean at 295 K, and Chambers's formula was summed over the electrons' semiclassical orbits on them, without magnetic breakdown. Except in any section on phonons, the scattering isn't calculated. Every state is assumed to have either the same mean free path λ or the same relaxation time, whose size then cancels from the weak-field Hall coefficient. In r²SCAN, PBEsol, LAK, HSE06 and r²SCAN with spin–orbit coupling the sheets are the program's coarser ones, since the run with the usual ones failed. The Hall tensors for assumed scattering in r²SCAN, PBEsol, LAK, HSE06 and r²SCAN with spin–orbit coupling, at 295 K, and any bands' parts of them, come instead from further runs, in which our own code summed the weak-field limit of Chambers's formula over the sheets' triangles, with no orbits. Those sheets were cut at the usual accuracy.", "definitions": "The Hall tensor R is that of E = (R B) × J, and is negative for electrons. Its mean is a third of its trace. The Hall density is 1/|eR|, from that mean, and counts the carriers only for a single round pocket. ρλ is the resistivity times an equal path, and its mean is that of the mean conductivity. The Hall mobility is the size of the mean R over the mean resistivity, so in an anisotropic metal it mixes directions. It's left out where the anisotropy is extreme, or puts it above the mobility for every choice of axes. The ballistic conductance is per area of the named plane. x lies along a, y in the plane of a and b, and z at right angles to both.", "tests": "Our tests, as shares of a Hall tensor's largest component (or of 0.5e-10 m³/C, if that is more), for assumed scattering: in the main method, finer meshes and sheets moved about 4,000 metals' tensors at 0 K by a median 0.3%, about one in 100 by over 10%, and the worst by 56%. Our own sum over the triangles stands in for the orbits where the usual sheets failed, where ρλ differs over tenfold between directions, or where the tensors at 0 and 295 K lie very far apart. In PBEsol, VASP with BoltzTraP2 repeated 131 cells of up to 8 atoms within a median 2.5% for equal paths and 5% for equal times, though a tenth were over about 20% off, and the worst 73%. The finer settings moved the mean transverse magnetoresistance at 100 T nm by a median 0.3% of itself and up to 20%, where it's over 0.001%. HSE06's k-mesh is twice as coarse as the others', and neither it nor the phonons' meshes were tested.", "lab_check": "Our Hall coefficients missed their lab check, which was fixed beforehand for equal paths. In 15 nonmagnetic compounds at room temperature, two of them silicides and none an aluminide, the main method's differed from the measured ones by a median 59%, with one sign wrong, and 5 of 14 elements' signs were wrong too. For equal times the compounds' differed by 57%, with no sign wrong. With the phonons' own scattering they differed by 39%, with no sign wrong, in the 14 that gave a value. Most of the measurements are of films or were read off figures, and three doubtful ones were left out. Other studies of three of our worst misses, which we looked for only afterwards, differ from those used by up to tenfold and lie nearer to ours, so these figures may overstate our errors up to twofold.", "series": ["The Pd–Tl system: Hall coefficients"], "doubts": ["Some of these results are doubtful; see the notes after them."], "with_the_phonons'_scattering": "Its phonons weren't calculated, so its stability is unchecked too.", "Hall_coefficient_at_295_K_for_assumed_scattering_1e-10_m3_C": {"r²SCAN": {"equal_mean_free_paths": {"field along a": -4.67, "field along c": 3.0, "mean": -2.12}, "equal_relaxation_times": {"field along a": -5.55, "field along c": -1.01, "mean": -4.04}}, "PBEsol": {"equal_mean_free_paths": {"field along a": -2.47, "field along c": 1.56, "mean": -1.12}, "equal_relaxation_times": {"field along a": -4.05, "field along c": -2.08, "mean": -3.4}}, "LAK": {"equal_mean_free_paths": {"field along a": -9.68, "field along c": 0.074, "mean": -6.43}, "equal_relaxation_times": {"field along a": -8.23, "field along c": -1.16, "mean": -5.87}}, "HSE06": {"equal_mean_free_paths": {"field along a": -5.5, "field along c": 0.91, "mean": -3.36}, "equal_relaxation_times": {"field along a": -6.01, "field along c": -0.623, "mean": -4.22}}, "r²SCAN with spin–orbit coupling": {"equal_mean_free_paths": {"field along a": -4.63, "field along c": 3.04, "mean": -2.07}, "equal_relaxation_times": {"field along a": -3.0, "field along c": -0.443, "mean": -2.15}}}, "its_mean_for_equal_paths": {"sign": "All 5 methods with a value have it negative, though they share that assumption.", "range_across_methods_1e-10_m3_C": 5.31, "as_percent_of_their_mean_size": 180.0}, "from_that_mean": {"r²SCAN": {"sign": "as of electrons", "Hall_density_1e22_per_cm3": 2.95, "Hall_density_per_atom": 0.544, "Hall_mobility_for_each_nm_of_path_cm2_V_s": 0.856}, "PBEsol": {"sign": "as of electrons", "Hall_density_1e22_per_cm3": 5.55, "Hall_density_per_atom": 1.02, "Hall_mobility_for_each_nm_of_path_cm2_V_s": 0.467}, "LAK": {"sign": "as of electrons", "Hall_density_1e22_per_cm3": 0.971, "Hall_density_per_atom": 0.179, "Hall_mobility_for_each_nm_of_path_cm2_V_s": 2.42}, "HSE06": {"sign": "as of electrons", "Hall_density_1e22_per_cm3": 1.86, "Hall_density_per_atom": 0.343, "Hall_mobility_for_each_nm_of_path_cm2_V_s": 1.29}, "r²SCAN with spin–orbit coupling": {"sign": "as of electrons", "Hall_density_1e22_per_cm3": 3.01, "Hall_density_per_atom": 0.556, "Hall_mobility_for_each_nm_of_path_cm2_V_s": 0.771}}, "by_band_in_r²SCAN_for_equal_paths": {"about": "The bands near the Fermi level, upwards in energy, but for those with next to no part. Two that a screw axis sticks together on a face of the zone count as one.", "bands": [{"percent_of_the_conductivity": 0.6, "part_of_the_mean_Hall_coefficient_1e-10_m3_C": 0.614}, {"percent_of_the_conductivity": 16.7, "part_of_the_mean_Hall_coefficient_1e-10_m3_C": 7.44}, {"percent_of_the_conductivity": 52.2, "part_of_the_mean_Hall_coefficient_1e-10_m3_C": -2.58}, {"percent_of_the_conductivity": 20.6, "part_of_the_mean_Hall_coefficient_1e-10_m3_C": -4.09}, {"percent_of_the_conductivity": 8.0, "part_of_the_mean_Hall_coefficient_1e-10_m3_C": -2.38}, {"percent_of_the_conductivity": 1.9, "part_of_the_mean_Hall_coefficient_1e-10_m3_C": -1.13}]}, "magnetoresistance": {"about": "The rise of the resistivity in a field, in % and to no finer than 0.001, for equal paths. It depends only on the field times the path. A mean is over fields and currents along x, y and z. These values have no lab check.", "transverse_mean": {"r²SCAN": {"100 T nm": 7.5, "1000 T nm": 110.0}, "PBEsol": {"100 T nm": 6.7, "1000 T nm": 95.0}, "LAK": {"100 T nm": 8.0, "1000 T nm": 110.0}, "HSE06": {"100 T nm": 7.3, "1000 T nm": 110.0}, "r²SCAN with spin–orbit coupling": {"100 T nm": 6.0, "1000 T nm": 91.0}}, "longitudinal_mean": {"r²SCAN": {"100 T nm": 4.1, "1000 T nm": 41.0}, "PBEsol": {"100 T nm": 3.6, "1000 T nm": 37.0}, "LAK": {"100 T nm": 4.4, "1000 T nm": 43.0}, "HSE06": {"100 T nm": 4.0, "1000 T nm": 40.0}, "r²SCAN with spin–orbit coupling": {"100 T nm": 3.1, "1000 T nm": 35.0}}, "in_r²SCAN_at_100_T_nm": {"field along x": {"current along x": 4.1, "current along y": 6.5, "current along z": 7.3}, "field along y": {"current along x": 6.6, "current along y": 4.1, "current along z": 7.2}, "field along z": {"current along x": 8.6, "current along y": 8.6, "current along z": 4.2}}}, "Fermi_surface": {"r²SCAN": {"rho_lambda_1e-16_ohm_m2": {"along a": 25.2, "along c": 23.9, "mean": 24.8}, "mean_speed_1e5_m_s": 5.4, "ballistic_conductance_1e15_S_m2": {"(0001)": 0.303, "(10-10)": 0.29, "(11-20)": 0.287, "(10-11)": 0.304}}, "PBEsol": {"rho_lambda_1e-16_ohm_m2": {"along a": 23.9, "along c": 24.4, "mean": 24.1}, "mean_speed_1e5_m_s": 5.09, "ballistic_conductance_1e15_S_m2": {"(0001)": 0.3, "(10-10)": 0.303, "(11-20)": 0.299, "(10-11)": 0.307}}, "LAK": {"rho_lambda_1e-16_ohm_m2": {"along a": 27.1, "along c": 25.4, "mean": 26.5}, "mean_speed_1e5_m_s": 5.53, "ballistic_conductance_1e15_S_m2": {"(0001)": 0.284, "(10-10)": 0.271, "(11-20)": 0.268, "(10-11)": 0.285}}, "HSE06": {"rho_lambda_1e-16_ohm_m2": {"along a": 26.8, "along c": 24.9, "mean": 26.1}, "mean_speed_1e5_m_s": 6.48, "ballistic_conductance_1e15_S_m2": {"(0001)": 0.29, "(10-10)": 0.274, "(11-20)": 0.271, "(10-11)": 0.288}}, "r²SCAN with spin–orbit coupling": {"rho_lambda_1e-16_ohm_m2": {"along a": 26.7, "along c": 27.2, "mean": 26.8}, "mean_speed_1e5_m_s": 4.72, "ballistic_conductance_1e15_S_m2": {"(0001)": 0.269, "(10-10)": 0.273, "(11-20)": 0.269, "(10-11)": 0.277}}}, "at_0_K": {"Hall_coefficient_1e-10_m3_C": {"r²SCAN": {"equal_mean_free_paths": {"field along a": -1.83, "field along c": 11.0, "mean": 2.46}, "equal_relaxation_times": {"field along a": -5.28, "field along c": 1.14, "mean": -3.14}}}, "largest_change_of_a_component_with_finer_meshes_and_sheets_in_r²SCAN": {"equal_mean_free_paths": {"1e-10_m3_C": 0.044, "percent_of_the_largest_component": 0.4}, "equal_relaxation_times": {"1e-10_m3_C": 0.059, "percent_of_the_largest_component": 1.1}}}, "copper_calculated_likewise": {"Hall_coefficient_at_295_K_1e-10_m3_C": {"with_the_phonons'_scattering": {"r²SCAN": -0.399, "PBEsol": -0.389, "RPBE": -0.477}, "equal_mean_free_paths": {"r²SCAN": -0.357, "PBEsol": -0.358, "LAK": -0.35, "HSE06": -0.375}, "equal_relaxation_times": {"r²SCAN": -0.452, "PBEsol": -0.453, "LAK": -0.444, "HSE06": -0.472}}, "transverse_magnetoresistance_at_100_T_nm_percent": {"r²SCAN": 0.027, "PBEsol": 0.027, "LAK": 0.027, "HSE06": 0.028}}, "structure_in_r²SCAN": {"conventional_cell": {"lengths_A": [9.073, 9.073, 5.696], "angles_deg": [90.0, 90.0, 120.0]}, "primitive_vectors_A": [[9.073, 0.0, 0.0], [-4.5365, 7.8575, 0.0], [0.0, 0.0, 5.696]], "fractional_sites": [["Pd", 0.0, 0.0, 0.0], ["Pd", 0.5, 0.0, 0.0], ["Pd", 0.0, 0.5, 0.0], ["Pd", 0.5, 0.5, 0.0], ["Pd", 0.5, 0.0, 0.5], ["Pd", 0.0, 0.5, 0.5], ["Pd", 0.5, 0.5, 0.5], ["Pd", 0.1593, 0.8407, 0.2479], ["Pd", 0.1593, 0.3185, 0.2479], ["Pd", 0.6815, 0.8407, 0.2479], ["Pd", 0.8407, 0.1593, 0.7521], ["Pd", 0.3185, 0.1593, 0.7521], ["Pd", 0.8407, 0.6815, 0.7521], ["Tl", 0.0, 0.0, 0.5], ["Tl", 0.3333, 0.6667, 0.2518], ["Tl", 0.6667, 0.3333, 0.7482], ["Tl", 0.1928, 0.8072, 0.754], ["Tl", 0.1928, 0.3857, 0.754], ["Tl", 0.6143, 0.8072, 0.754], ["Tl", 0.8072, 0.1928, 0.246], ["Tl", 0.3857, 0.1928, 0.246], ["Tl", 0.8072, 0.6143, 0.246]]}, "notes_on_the_results": {"doubts": ["For a field along at least one axis, the Hall coefficient's sign depends on the scattering.", "In r²SCAN its bands' parts of the mean Hall coefficient for equal paths nearly cancel, so unequal scattering could change even its sign.", "In PBEsol the Hall tensor's terms change sharply with energy, which our row of energies may not resolve, so at 295 K it may be 10% off or more."]}, "run_times": ["r²SCAN relaxation of the crystal, with a search for lower electronic states, in our DFT code (22 atoms): 304 s on 32 vCPUs (Intel Xeon).", "r²SCAN Fermi sheets at 295 K, with their orbits in a magnetic field, in our DFT code, in which at least one calculation stopped for want of memory: 682 s on 16 vCPUs (Intel Xeon).", "r²SCAN Fermi sheets at 295 K, with their orbits in a magnetic field, in our DFT code (22 atoms): 587 s on 16 vCPUs (AMD EPYC 9755).", "r²SCAN Fermi sheets at 0 K, with their orbits in a magnetic field, in our DFT code, 2 runs (22 atoms): 254 to 377 s each on 16 vCPUs (Intel Xeon).", "PBEsol Fermi sheets at 295 K, with their orbits in a magnetic field, in our DFT code, in which at least one calculation stopped for want of memory: 535 s on 16 vCPUs (AMD EPYC).", "PBEsol Fermi sheets at 295 K, with their orbits in a magnetic field, in our DFT code (22 atoms): 525 s on 16 vCPUs (Intel Xeon).", "LAK Fermi sheets at 295 K, with their orbits in a magnetic field, in our DFT code, in which at least one calculation stopped for want of memory: 749 s on 16 vCPUs (AMD EPYC).", "LAK Fermi sheets at 295 K, with their orbits in a magnetic field, in our DFT code (22 atoms): 459 s on 16 vCPUs (AMD EPYC).", "HSE06 Fermi sheets at 295 K, with their orbits in a magnetic field, in our DFT code, in which at least one calculation stopped for want of memory: 799 s on 16 vCPUs (AMD EPYC).", "HSE06 Fermi sheets at 295 K, with their orbits in a magnetic field, in our DFT code (22 atoms): 214 s on 16 vCPUs (AMD EPYC).", "r²SCAN with spin–orbit coupling Fermi sheets at 295 K, with their orbits in a magnetic field, in our DFT code, in which at least one calculation stopped for want of memory: 3,080 s on 16 vCPUs (Intel Xeon).", "r²SCAN with spin–orbit coupling Fermi sheets at 295 K, with their orbits in a magnetic field, in our DFT code (22 atoms): 850 s on 16 vCPUs (Intel Xeon).", "r²SCAN Fermi sheets at 295 K, for the sum over their triangles, in our DFT code, in which at least one calculation stopped for want of memory: 157 s on 16 vCPUs (AMD EPYC).", "r²SCAN Fermi sheets at 295 K, for the sum over their triangles, in our DFT code (22 atoms): 1,929 s on 32 vCPUs (AMD EPYC).", "PBEsol Fermi sheets at 295 K, for the sum over their triangles, in our DFT code, in which at least one calculation stopped for want of memory: 352 s on 16 vCPUs (Intel Xeon).", "PBEsol Fermi sheets at 295 K, for the sum over their triangles, in our DFT code (22 atoms): 846 s on 32 vCPUs (AMD EPYC).", "LAK Fermi sheets at 295 K, for the sum over their triangles, in our DFT code, in which at least one calculation stopped for want of memory: 590 s on 16 vCPUs (Intel Xeon).", "LAK Fermi sheets at 295 K, for the sum over their triangles, in our DFT code (22 atoms): 2,537 s on 32 vCPUs (Intel Xeon).", "HSE06 Fermi sheets at 295 K, for the sum over their triangles, in our DFT code, in which at least one calculation stopped for want of memory: 601 s on 16 vCPUs (Intel Xeon).", "HSE06 Fermi sheets at 295 K, for the sum over their triangles, in our DFT code (22 atoms): 2,778 s on 32 vCPUs (AMD EPYC).", "r²SCAN with spin–orbit coupling Fermi sheets at 295 K, for the sum over their triangles, in our DFT code, in which at least one calculation stopped for want of memory: 1,763 s on 16 vCPUs (Intel Xeon).", "r²SCAN with spin–orbit coupling Fermi sheets at 295 K, for the sum over their triangles, in our DFT code (22 atoms): 5,298 s on 32 vCPUs (AMD EPYC)."]}